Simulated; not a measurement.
{"formula": "PbUO2(SeO3)2", "space_group": "Pmc2_1", "property": "relaxed structure and formation energy", "method": {"name": "r²SCAN", "program": "dft", "known_error": "On compounds of Pa to Cm in our tests, with or without rVV10, it missed over 50 measured formation enthalpies by 0.07 to 0.08 eV per atom and 147 volumes by 2.2% on average. Its competing phases and elements may have used any of our builds. Put on one zero, their energies agreed within 0.13 meV per atom in nine of ten, but about one magnetic run in fifty ended in another state."}, "notes": ["The values with spin–orbit coupling rest on a further run, with no atom moved. All the others leave it out. With Pa to Cm we haven't tested the coupling's effect on the formation energy against measurement, and it can differ much between functionals and between programs.", "The hull is built from a list of measured and predicted phases of these elements, in the same method. Most of those were relaxed by a learned potential and then loosely by DFT, which in a few left the potential's cell as it was.", "In our tests the cohesive energies of Th to Cm missed by up to 1 eV per atom.", "Without spin–orbit coupling, which lowers free atoms of Tl, Pb, Bi and Po, the cohesive energy is too high.", "A label such as Pb1 counts that element's sites, in the structure's order.", "The formation energy is relative to fcc Pb, α-U, trigonal Se and O₂ molecules.", "Our list of phases has no other structure of this formula, so none was compared.", "Uranium has no stable isotope, so this crystal is radioactive.", "Where empty 5f levels set the gap, that in r²SCAN can be far narrower than a hybrid functional's, and we haven't tested it against measurement.", "With spin–orbit coupling a gap in r²SCAN is usually too narrow, so it needn't be nearer the real one than the gap without."], "caution": "Some of these results are doubtful; see the notes after them.", "structure": {"cell": {"a": 11.955, "b": 5.922, "c": 11.464}, "sites": [["Pb", "2a", 0, 0.0082, 0], ["Pb", "2b", 0.5, 0.4377, 0.2003], ["U", "4c", 0.2481, 0.5039, 0.4454], ["Se", "2a", 0, 0.3531, 0.2516], ["Se", "2b", 0.5, 0.1043, 0.9326], ["Se", "4c", 0.2677, 0.1391, 0.669], ["O", "2a", 0, 0.0893, 0.1995], ["O", "2b", 0.5, 0.1993, 0.7948], ["O", "4c", 0.1073, 0.3318, 0.3503], ["O", "4c", 0.1529, 0.3249, 0.0313], ["O", "4c", 0.1652, 0.1975, 0.5692], ["O", "4c", 0.2197, 0.2508, 0.7951], ["O", "4c", 0.3463, 0.3406, 0.3589], ["O", "4c", 0.3518, 0.3509, 0.6135], ["O", "4c", 0.3902, 0.245, 0.9969]], "relaxed_in": "r²SCAN", "before_relaxation": {"source": "a measured one from the Crystallography Open Database", "space_group": "Pmc2_1", "cell": {"a": 11.991, "b": 5.781, "c": 11.252}, "sites": [["Pb", "2a", 0, 0.0104, 0], ["Pb", "2b", 0.5, 0.4526, 0.201], ["U", "4c", 0.2487, 0.4969, 0.4496], ["Se", "2a", 0, 0.362, 0.2559], ["Se", "2b", 0.5, 0.0983, 0.9403], ["Se", "4c", 0.2659, 0.1239, 0.6741], ["O", "2a", 0, 0.0929, 0.2017], ["O", "2b", 0.5, 0.1796, 0.7976], ["O", "4c", 0.1055, 0.3366, 0.3549], ["O", "4c", 0.1586, 0.3283, 0.0402], ["O", "4c", 0.1662, 0.1884, 0.5721], ["O", "4c", 0.2195, 0.2426, 0.8021], ["O", "4c", 0.3419, 0.3275, 0.3604], ["O", "4c", 0.3515, 0.334, 0.6159], ["O", "4c", 0.3913, 0.2487, 0.9999]]}}, "values": {"formation_energy_eV_per_atom": -1.775, "energy_above_hull_meV_per_atom": 0, "cohesive_energy_eV_per_atom": 4.78, "band_gap_eV": 2.17, "gap_is_direct": true, "least_direct_gap_eV": 2.17, "density_g_per_cm3": 5.98, "volume_Å3_per_atom": 16.91, "magnetic_order": "none", "formation_energy_with_spin_orbit_eV_per_atom": -1.755, "band_gap_with_spin_orbit_eV": 1.98, "least_direct_gap_with_spin_orbit_eV": 1.98, "dimensions_of_bonding": 3, "is_polar": true, "nearest_neighbours_Å": {"Se–O": 1.67, "U–O": 1.81, "Pb–O": 2.34}, "neighbours": {"Pb1 and Pb2": "7 O at 2.34 to 2.94 Å [more O from 3.49 Å]", "U": "7 O (2 at 1.81 to 1.82 and 5 at 2.25 to 2.51 Å, the nearest two 178° apart)", "Se1, Se2 and Se3": "3 O at 1.67 to 1.73 Å [SeO₃ trigonal pyramid]", "O1 and O2": "1 Se at 1.67 to 1.68 Å and 1 Pb at 2.34 to 2.41 Å (Se–O–Pb 123 to 136°)", "O3 and O9": "1 Se at 1.72 Å, 1 U at 2.25 to 2.33 Å and 1 Pb at 2.91 to 2.94 Å", "O4 and O7": "1 U at 1.81 to 1.82 Å and 1 Pb at 2.64 to 2.65 Å", "O5 and O8": "1 Se at 1.71 to 1.73 Å, 1 Pb at 2.39 to 2.45 Å and 1 U at 2.46 to 2.51 Å", "O6": "1 Se at 1.69 Å and 1 U at 2.28 Å"}, "lowest_mixture_of_other_formulas": [{"formula": "UO2(SeO3)", "space_group": "P2_1/m", "share_of_atoms": 0.583, "formation_energy_eV_per_atom": -2.212, "structure_is_from": "the Materials Project"}, {"formula": "PbSeO3", "space_group": "P2_1/m", "share_of_atoms": 0.417, "formation_energy_eV_per_atom": -1.117, "structure_is_from": "the Materials Project"}], "energy_above_that_mixture_meV_per_atom": -19}, "measured": ["Measured at an unlisted temperature: a = 11.991 Å, b = 5.781 Å and c = 11.252 Å (Almond and Albrecht-Schmitt, Inorganic Chemistry, 2002; COD 4317667). The relaxed volume is 4.1% larger. In the measured cell, the relaxed fractional coordinates put every atom within 0.12 Å of its measured place.", "Measured: volume 16.25 Å³/atom (293 K, diffraction)."], "notes_on_the_results": {"notes": ["DFT reaches this structure both by itself and after a learned potential has taken the relaxation's first steps. No distortion of lower symmetry was looked for, except any that an order of spins or orbitals brings, so the crystal may be unstable against one.", "Through its 7 O, each Pb shares edges with 2 U and 1 Se, and corners with 2 U and 3 Se. Through its 7 O, U shares edges with 2 Pb and 1 Se, and corners with 2 Pb and 3 Se. Through their 3 O, Se1 and Se2 each share an edge with 1 Pb, and corners with 1 Pb and 2 U. Through its 3 O, Se3 shares an edge with 1 U, and corners with 2 Pb and 1 U.", "The relaxed crystal is itself among the listed phases, one from the Materials Project, and the Materials Project or the COD lists a sample in its space group.", "No moments survive from a start with parallel spins.", "The band gap is direct, at the zone-boundary point k = (0, 0.5, 0). The conduction bands are as low at Γ, to within 0.01 eV. Here k is in the reciprocal axes of the conventional cell.", "Its band edges weren't searched for again with spin–orbit coupling, so its gap with that may be too wide."]}, "run_times": {"relaxation_and_ground_state": ["The learned potential PET-OMat, first guess at the structure, which DFT may not use (48 atoms): 16 s on 4 vCPUs (Intel Xeon).", "r²SCAN single point, 3 runs (48 atoms): from 4.9 min (60 k-points) to 20 min (12 k-points, spin-polarised) on 4 vCPUs, summing to 32 min.", "r²SCAN relaxation (48 atoms, 12 k-points, 10 steps): 13 min on 4 vCPUs (Intel Xeon 6975P-C).", "r²SCAN relaxation (48 atoms, 8 k-points, 7 steps): 73 s on 16 vCPUs (AMD EPYC).", "r²SCAN single point with band energies, 2 runs (48 atoms, 12 k-points): 28 s (bands at 14 k-points) and 63 s (bands at 51 k-points) on 16 vCPUs (AMD EPYC).", "r²SCAN single point (48 atoms, 8 k-points): 33 s on 4 vCPUs (AMD EPYC).", "r²SCAN+SOC single point with band energies (48 atoms, 8 k-points, bands at 12 k-points): 93 s on 16 vCPUs (AMD EPYC).", "Together these used 4.2 vCPU-hours."]}}